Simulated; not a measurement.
{"formula": "K3Cu3Th2S7", "space_group": "Cmcm", "property": "relaxed structure and ground state", "method": {"name": "r²SCAN0", "program": "dft", "in_general": "The crystal is relaxed with density functional theory in a plane-wave PAW code, using r²SCAN0, a hybrid of r²SCAN with a quarter of exact exchange, with spin. DFT starts from a learned potential's guess (PET-MAD or PET-OMat) where that lies near the starting structure, and from the starting structure too where the guess goes far. A few collinear magnetic orders are tried wherever a moment survives, and the relaxation keeps the starting symmetry unless such an order lowers it. All this is at 0 K, for perfectly ordered crystals, without zero-point energy, spin–orbit coupling, a Hubbard U or long-range dispersion forces. Here r²SCAN relaxes each crystal first and searches its magnetic orders. r²SCAN0 then relaxes it again on a coarser k-mesh, and its energy is corrected to the usual mesh by the change that r²SCAN shows between the two. In HSE06, where we tested it, that leaves an error of about 2 meV per atom in an insulator, and up to 20 in a metal. Where both functionals give a crystal no moments and a gap of over 0.15 eV, and r²SCAN shows that the coarser mesh displaces its structure, that is corrected in the same way.", "caveats": ["Here k is in the reciprocal axes of the conventional cell. r²SCAN0 is meant for wide gaps. In our tests, those that it put under 5 eV were 0.8 eV too wide on average.", "Its structure was published in Pbcn, which lies within 0.1 Å of Cmcm, the group used here."]}, "notes": ["Thorium has no stable isotope, so this crystal is radioactive."], "values": {"volume_Å3_per_atom": 23.71, "density_g_per_cm3": 4.65, "formation_energy_eV_per_atom": -1.651, "band_gap_eV": 3.3, "least_direct_gap_eV": 3.3, "magnetic_order": "none"}, "structure": {"cell": {"a": 4.07, "b": 14.143, "c": 24.711}, "sites": [["K", "4c", 0, 0.0691, 0.25], ["K", "8f", 0, 0.4533, 0.5616], ["Cu", "4c", 0, 0.3414, 0.25], ["Cu", "8f", 0, 0.2628, 0.0369], ["Th", "8f", 0, 0.1906, 0.6419], ["S", "4c", 0, 0.7488, 0.25], ["S", "8f", 0, 0.1419, 0.5328], ["S", "8f", 0, 0.1822, 0.1204], ["S", "8f", 0, 0.4341, 0.1719]], "relaxed_in": "r²SCAN0", "starting_structure": "a calculated one from the Materials Project", "before_relaxation": {"space_group": "Cmcm", "cell": {"a": 4.068, "b": 14.262, "c": 24.76}, "sites": [["K", "4c", 0, 0.0692, 0.25], ["K", "8f", 0, 0.4539, 0.5622], ["Cu", "4c", 0, 0.3406, 0.25], ["Cu", "8f", 0, 0.2633, 0.0376], ["Th", "8f", 0, 0.1908, 0.6419], ["S", "4c", 0, 0.7488, 0.25], ["S", "8f", 0, 0.1426, 0.5326], ["S", "8f", 0, 0.1825, 0.12], ["S", "8f", 0, 0.4334, 0.1726]]}}, "measured": ["Measured at an unlisted temperature, in space group Pbcn: a = 4.051 Å, b = 14.023 Å and c = 24.633 Å (Selby et al., Inorganic Chemistry, 2005; COD 4309517). The relaxed volume is 1.6% larger. The relaxed crystal is more symmetric than the measured one: its cell's shape differs by strains of up to 0.3%, and its atoms are displaced by up to 0.05 Å. The measured crystal has twice as many atoms in its primitive cell."], "notes_on_the_results": {"notes": ["Relaxed K₃Cu₃Th₂S₇: space group Cmcm, 30 atoms in the primitive cell, 23.71 Å³ per atom, 4.65 g/cm³", "Neighbours: K1 has 8 S (2 at 3.26, 4 at 3.39 and 2 at 3.58 Å). K2 has 7 S at 3.15 to 3.43 Å and 1 K at 3.32 Å. Cu1 has 4 S (2 at 2.33 and 2 at 2.42 Å) and 4 Th at 3.39 Å [CuS₄ tetrahedron, angles 108 to 114°]. Cu2 has 4 S (1 at 2.36, 1 at 2.43 and 2 at 2.44 Å), 2 Cu at 2.76 Å and 2 Th at 3.36 Å [CuS₄ tetrahedron, angles 106 to 113°]. Th has 6 S at 2.77 to 2.81 Å and 4 Cu (2 at 3.36 and 2 at 3.39 Å) [ThS₆ octahedron, angles 86 to 96°]. S1 has 2 Cu at 2.42 Å (114° apart), 2 Th at 2.81 Å and 2 K at 3.26 Å. S2 has 3 Cu (1 at 2.43 and 2 at 2.44 Å), 1 Th at 2.78 Å and 4 K (2 at 3.38 and 2 at 3.43 Å). S3 has 1 Cu at 2.36 Å, 2 Th at 2.77 Å and 3 K (2 at 3.15 and 1 at 3.58 Å). S4 has 1 Cu at 2.33 Å, 2 Th at 2.79 Å and 3 K (1 at 3.16 and 2 at 3.39 Å). The shortest K–Cu distance is 3.63 Å.", "Formation energy: −1.651 eV per atom, from bcc K (space group Im-3m), fcc Cu (space group Fm-3m), fcc Th (space group Fm-3m) and orthorhombic S₈ (space group Fddd).", "Magnetism: no moments.", "r²SCAN had relaxed the crystal to 23.67 Å³ per atom.", "Band gap (r²SCAN0): 3.30 eV, direct, at the zone-boundary point k = (0, 1, 0). On this structure r²SCAN's gap is 1.68 eV, and direct. Here k is in the reciprocal axes of the conventional cell. r²SCAN0 is meant for wide gaps. In our tests, those that it put under 5 eV were 0.8 eV too wide on average."]}, "run_times": {"this_calculation": ["The learned potential PET-MAD, first guess at the structure, which DFT may not use (30 atoms): 20 s on 4 vCPUs (AMD EPYC).", "r²SCAN single point, 3 runs (30 atoms): from 12 s to 13 s (both of those: 54 k-points) on 16 vCPUs (AMD EPYC), summing to 38 s.", "r²SCAN single point (30 atoms, 12 k-points): 13 s on 4 vCPUs (AMD EPYC).", "r²SCAN relaxation (30 atoms, 20 k-points, 5 steps): 17 s on 16 vCPUs (AMD EPYC).", "r²SCAN0 relaxation (30 atoms, 12 k-points, 5 steps): 2.9 min on 32 vCPUs (Intel Xeon).", "r²SCAN single point with band energies, 3 runs (30 atoms, 20 k-points): from 12 s (bands at 9 k-points) to 26 s (bands at 44 k-points) on 16 vCPUs, summing to 59 s.", "r²SCAN0 single point (30 atoms, 20 k-points): 1.7 min on 32 vCPUs (Intel Xeon).", "Together these used 3.0 vCPU-hours."]}}